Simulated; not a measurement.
{"formula": "Sr2GeSe2S2", "space_group": "Ama2", "property": "orbital make-up of the electronic states", "method": {"name": "r²SCAN+rVV10, with Löwdin's projections of the states", "program": "our DFT code", "known_error": "In our tests on 61 crystals, our DFT code and VASP agreed within 0.05 eV on a centre and 1 point on a share nine times in ten, but another choice of orbitals often changes a share by 10 to 60% of itself, and typically moves a centre by 0.1 eV, or by 0.3 for an early metal's d and 0.7 for a metal's p."}, "notes": ["Our DFT code projects the states on free atoms' orbitals, made orthogonal by Löwdin's method, and our own script averages over energy, so counts and shares are approximate.", "A shell's centre is the mean energy of the middle 80% of its filled states, over all its element's atoms, and its marks are the means around their 10% and 90% points. Its count includes its share of the bonds, so a formally empty shell has one too.", "Energies are from the valence-band top, and states are counted down to −17 eV. A shell may have gaps between its marks, so its centre is a mean and needn't be a level. Weight in a distant band can pull a mark far out, and the centre too.", "The shares of the highest filled and the lowest empty state are means over any states that are degenerate with them. Those within 0.3 eV can differ, since a flatter band nearby can outweigh that state.", "The rest of the states lies in shells that aren't named, such as most elements' outer s, or in no orbital, as between the atoms. Most metals' empty p shells aren't projected on, so their neighbours' counts and shares take in part of that weight.", "The empty d shell of Sr is projected on for the shares, and not for the counts.", "The d shell of Sr is wide enough to take in part of the neighbours' states, so its weight in the filled states can be too high.", "These states are calculated without spin–orbit coupling, which would split Se 4p.", "The remaining notes are on the crystal's structure and ground state.", "The gap in r²SCAN+rVV10 is typically 20 to 30% too narrow, by our tests."], "structure": {"cell": {"a": 10.034, "b": 10.278, "c": 7.245}, "sites": [["Sr", "4a", 0, 0, 0], ["Sr", "4b", 0.25, 0.1815, 0.4553], ["Ge", "4b", 0.25, 0.2818, 0.9604], ["Se", "8c", 0.0583, 0.2917, 0.1479], ["S", "4b", 0.25, 0.0867, 0.8275], ["S", "4b", 0.25, 0.4295, 0.7341]], "relaxed_in": "r²SCAN+rVV10", "starting_structure": "a calculated one, made by putting other elements into a structure from the Materials Project or the Crystallography Open Database and relaxing it with the learned potential PET-OMat"}, "values": {"filled_shells": {"Ge 4s": {"electrons_per_atom": 1.2, "centre_eV": -9.28, "lower_mark_eV": -13.2, "upper_mark_eV": -6.4}, "Ge 4p": {"electrons_per_atom": 2.3, "centre_eV": null, "lower_mark_eV": null, "upper_mark_eV": -2.2}, "Se 4p": {"electrons_per_atom": 4.9, "centre_eV": -1.33, "lower_mark_eV": -3.9, "upper_mark_eV": -0.3}, "S 3p": {"electrons_per_atom": 5.0, "centre_eV": -1.85, "lower_mark_eV": -4.3, "upper_mark_eV": -0.4}}, "shares_within_0.3_eV_of_the_valence_band_top_percent": {"Se 4p": 60, "S 3p": 31, "Sr 4d": 6, "Ge 4p": 1, "the rest": 2}, "shares_within_0.3_eV_of_the_conduction_band_bottom_percent": {"Ge 4s": 37, "Se 4p": 20, "Sr 4d": 18, "S 3p": 18, "the rest": 6}, "shares_of_the_highest_filled_state_percent": {"S 3p": 52, "Se 4p": 41, "Sr 4d": 2, "Ge 4p": 2, "the rest": 3}, "shares_of_the_lowest_empty_state_percent": {"Ge 4s": 40, "Sr 4d": 19, "Se 4p": 18, "S 3p": 17, "the rest": 5}}, "ground_state": {"method": "r²SCAN+rVV10", "program": "our DFT code", "energy_above_hull_meV_per_atom": 0, "magnetic_order": "none"}, "notes_on_the_results": {"notes": ["Part of Ge 4p lies far down, among the s bands, which pull its lower mark down to −11.8 eV, and can pull its centre too, which comes out at −5.59 eV, so neither is given as a value."]}, "run_times": {"this_property": ["Our DFT code, r²SCAN+rVV10 single point with density of states, 2 runs (14 atoms, 75 k-points, 600-point k-mesh for the density of states): 63 to 72 s each on 16 vCPUs (AMD EPYC).", "Of these, the runs added for the analysis of the shells (methods run: r²SCAN+rVV10) used 19 vCPU-minutes.", "Of these, the runs added for the analysis of the band edges (methods run: r²SCAN+rVV10) used 17 vCPU-minutes.", "A calculation may also rest on runs that weren't added for it."]}}